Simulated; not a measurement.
{"material": "amorphous SiO₂/largely crystalline HfO₂ with an oxide layer of 50% Ca and 50% Ga", "family": "dipole layers between amorphous silica and largely crystalline hafnia", "design": {"dopant": "Ca", "codopant": "Ga", "share": 50}, "added_cations_1e14_per_cm2": {"Ca": 3.63, "Ga": 3.63}, "method": "Learned potentials made this structure. NEP89 quenched the two films, and PET-MAD relaxed them, and then, with every mass set to 25 u, melted the middle of the stack at 5000 K, held it at 3200 K for 4.5 ps, cooled it to 1400 K in 9 ps and then to 100 K, and relaxed it. r²SCAN at 500 eV (PAW, Γ point, dipole correction) then relaxed it for up to 12 steps, towards 0.12 eV/Å. Atoms tagged 0 stayed where the potentials put them, and those tagged 2 moved as one body. The undoped stacks' and crystalline oxides' values were calculated beforehand in the DFT code, with the same PAW files. A threshold shift is the vacuum step of a blank, which is the same stack with a layer of HfO₂, less this stack's.", "check_against_measurements": "This method missed its check: for six elements, differences between mean shifts were 0.32 V off, where 0.25 was allowed and predicting no change gives 0.44. That supports a large change's direction, and not its size. The other quantities are unchecked. No measured shift was compared for Ca. No measured shift was compared for Ga.", "limits": "There is no silicon channel, gate metal or fixed charge, and the layer was put at the interface by hand. The potentials have no explicit long-range electrostatics. PET-MAD's energies favour large dipoles more than r²SCAN's do, so it probably exaggerates differences between layers. The slab's free faces can set its gap. The melt's height is fixed by an assumed volume for each oxide, which the added thickness mostly repeats.", "note": "This is one small glass. Its step scatters from glass to glass by 0.6 to 1.2 V, depending on the layer, so only the mean of many is a prediction. A state's shares are as the DFT code divides it among the atoms, and another division would give other shares.", "zero_of_the_shifts": "The blank only adds HfO₂ to HfO₂, which should shift nothing, yet its vacuum step lies 0.26 ± 0.05 V from that of the stack with no layer, for an unknown cause. So the zero of these shifts is unsure by about that much, and those from the blank were mostly more negative than the measured ones.", "threshold_shift_of_all_cells_V": {"mean": -0.454, "standard_error": 0.081, "cells": 127, "mean_from_the_stack_with_no_layer": -0.193}, "r2SCAN": {"vacuum_step_hafnia_less_silica_eV": 0.604, "slab_gap_eV": 4.347, "highest_filled_state_shares": {"Si": 0.0, "O": 0.94, "Hf": 0.05, "Ca": 0.01, "Ga": 0.0}, "lowest_empty_state_shares": {"Si": 0.08, "O": 0.61, "Hf": 0.14, "Ca": 0.05, "Ga": 0.12}, "threshold_shift_V": -1.001, "largest_force_left_eV_per_angstrom": 0.091, "dopants": {"Ca": {"effective_coordination_number": 4.92, "oxygen_bond_angstrom": 2.355, "share_of_its_oxygens_on_Si": 0.45, "share_of_its_oxygens_on_Hf": 0.7}, "Ga": {"effective_coordination_number": 3.94, "oxygen_bond_angstrom": 1.849, "share_of_its_oxygens_on_Si": 0.43, "share_of_its_oxygens_on_Hf": 0.64}}, "Si_O_Si_bridges": 42, "oxygens_on_one_Si": 12, "O_O_bonds": 0}, "structure_from_the_learned_potentials": {"cell_angstrom": [10.5, 10.5, 30.0], "elements": "Si O O Si Si Si Si O O Si Si O Si O O O O O O Si O O Si O O O O Si O Si O Si O O O O O O Si O O O Si O Si O Si Si O Si O Si Si O O Si O O O O O O O Si O Si O O O O O O O O O O Hf O O O O O O Hf Hf O Hf Hf Hf Hf O Hf O O Hf Hf Hf O O O O O O Hf Hf O O O O O O O Hf O O Hf O O O O O Hf O Hf O O O O O O O Hf O Hf O Hf Hf O O O Hf O Hf Hf Ca Ga O O O O O Ga Ga O Ca Ca Ga Ca O O O O", "tags": "111001111100101010001101100110101000101010111000011100101001101101110101111211211211111112111211211121221121112122111221211122121221121121112211111111111111111111", "positions_angstrom": [[0.198, 8.667, 14.154], [4.123, 4.831, 10.76], [3.755, 7.533, 11.431], [3.596, 3.694, 6.864], [5.059, 10.08, 8.683], [8.035, 4.78, 12.109], [6.596, 8.853, 13.3], [10.174, 10.083, 14.862], [1.291, 4.048, 14.142], [3.33, 5.95, 11.656], [6.963, 6.134, 8.451], [6.933, 4.547, 8.741], [0.148, 9.095, 10.862], [4.485, 0.013, 5.473], [5.704, 4.516, 14.952], [4.47, 0.942, 7.987], [10.498, 9.206, 12.506], [0.477, 1.61, 8.13], [4.698, 9.013, 7.536], [1.615, 8.083, 7.322], [7.638, 9.614, 14.29], [10.234, 5.699, 9.607], [4.222, 6.594, 6.816], [0.151, 3.858, 11.693], [8.192, 3.704, 10.896], [10.227, 4.294, 7.473], [6.672, 10.283, 8.85], [3.18, 8.994, 10.997], [10.134, 2.073, 13.871], [5.058, 1.201, 6.47], [1.71, 1.961, 12.473], [3.952, 9.093, 6.072], [10.253, 10.498, 10.069], [4.401, 7.62, 5.536], [2.312, 8.982, 6.113], [0.42, 6.954, 7.25], [3.678, 5.683, 13.221], [8.428, 6.353, 7.748], [4.297, 3.409, 9.965], [5.656, 6.439, 7.559], [1.658, 8.644, 10.511], [4.059, 3.789, 8.411], [3.116, 1.421, 11.954], [3.393, 2.177, 10.541], [7.239, 3.276, 9.663], [4.502, 2.638, 6.019], [7.608, 0.792, 7.951], [0.862, 3.185, 7.948], [8.03, 2.126, 8.822], [8.071, 7.554, 10.912], [7.109, 0.001, 17.674], [0.75, 4.774, 10.491], [9.959, 5.845, 7.989], [2.048, 3.235, 6.847], [9.452, 8.148, 10.315], [10.395, 0.1, 8.384], [7.002, 7.082, 9.783], [1.39, 3.783, 9.374], [3.802, 5.15, 6.215], [4.287, 9.591, 9.98], [2.967, 10.294, 11.954], [8.996, 0.065, 7.522], [2.081, 5.566, 16.237], [5.517, 1.048, 13.709], [0.916, 9.347, 8.123], [0.687, 3.083, 13.05], [5.793, 2.782, 10.168], [6.024, 7.477, 13.821], [6.688, 1.162, 6.635], [1.777, 5.784, 11.235], [2.917, 7.122, 7.731], [8.517, 6.272, 11.778], [3.395, 7.857, 20.887], [9.646, 2.206, 19.295], [8.889, 10.18, 19.973], [6.748, 0.324, 24.527], [7.371, 3.452, 14.595], [2.362, 1.309, 15.3], [8.678, 6.101, 22.887], [10.187, 1.418, 16.912], [7.314, 3.625, 18.279], [9.942, 4.06, 22.146], [5.028, 3.587, 17.164], [10.484, 0.199, 18.652], [2.849, 7.358, 16.022], [3.574, 5.44, 19.611], [2.779, 1.864, 18.92], [5.097, 6.849, 19.938], [0.151, 2.472, 21.114], [5.276, 5.901, 23.396], [0.776, 9.012, 19.797], [5.58, 2.314, 21.53], [4.307, 1.073, 17.774], [3.589, 9.492, 23.355], [6.941, 10.206, 19.76], [10.365, 6.011, 21.528], [7.615, 7.679, 22.181], [3.589, 0.069, 20.385], [4.122, 9.108, 16.061], [1.981, 0.056, 17.98], [6.66, 4.902, 24.37], [2.342, 3.257, 17.596], [0.38, 7.602, 22.651], [5.508, 9.943, 23.336], [2.736, 9.035, 19.246], [6.512, 8.449, 20.602], [7.422, 2.767, 22.437], [9.115, 7.57, 20.771], [7.288, 8.005, 16.697], [8.079, 4.754, 16.071], [2.0, 2.564, 22.272], [2.27, 7.516, 17.892], [2.752, 0.636, 22.099], [6.074, 7.971, 23.507], [4.796, 8.537, 18.688], [6.271, 5.099, 17.048], [4.035, 2.705, 20.279], [6.394, 0.356, 21.719], [4.634, 4.188, 22.373], [9.74, 9.158, 17.507], [3.522, 6.632, 23.899], [2.941, 4.208, 21.28], [6.092, 6.194, 21.589], [8.308, 9.602, 16.242], [8.557, 9.358, 22.798], [9.901, 0.892, 22.242], [0.285, 5.964, 19.552], [8.913, 2.488, 24.476], [6.492, 6.267, 18.65], [1.849, 5.727, 21.864], [4.469, 1.378, 22.923], [6.146, 1.987, 17.596], [5.238, 1.167, 15.312], [8.19, 1.016, 23.357], [1.707, 8.273, 14.583], [10.192, 9.333, 21.567], [8.314, 4.143, 23.572], [1.504, 3.617, 19.907], [1.272, 1.023, 20.211], [7.732, 2.171, 16.142], [2.472, 7.759, 22.654], [1.467, 9.691, 22.403], [1.708, 5.119, 18.307], [9.113, 3.16, 17.554], [3.181, 3.65, 15.472], [0.566, 1.169, 15.306], [9.681, 7.552, 14.635], [10.362, 4.661, 17.379], [7.413, 8.708, 11.866], [6.944, 1.787, 13.399], [4.304, 1.851, 12.977], [5.495, 8.204, 17.009], [5.451, 5.782, 13.626], [4.769, 6.573, 16.414], [10.269, 5.447, 15.134], [9.155, 7.174, 18.549], [3.686, 0.386, 16.156], [8.85, 0.49, 12.879], [5.486, 10.035, 13.087], [6.481, 4.736, 12.518], [8.792, 4.33, 13.478], [6.305, 1.63, 19.632]]}, "structure_after_r2SCAN": {"cell_angstrom": [10.5, 10.5, 30.0], "elements": "Si O O Si Si Si Si O O Si Si O Si O O O O O O Si O O Si O O O O Si O Si O Si O O O O O O Si O O O Si O Si O Si Si O Si O Si Si O O Si O O O O O O O Si O Si O O O O O O O O O O Hf O O O O O O Hf Hf O Hf Hf Hf Hf O Hf O O Hf Hf Hf O O O O O O Hf Hf O O O O O O O Hf O O Hf O O O O O Hf O Hf O O O O O O O Hf O Hf O Hf Hf O O O Hf O Hf Hf Ca Ga O O O O O Ga Ga O Ca Ca Ga Ca O O O O", "tags": "111001111100101010001101100110101000101010111000011100101001101101110101111211211211111112111211211121221121112122111221211122121221121121112211111111111111111111", "positions_angstrom": [[0.06, 8.658, 14.087], [4.113, 4.808, 10.764], [3.726, 7.517, 11.366], [3.596, 3.694, 6.864], [5.059, 10.08, 8.683], [7.97, 4.754, 12.14], [6.494, 8.84, 13.29], [9.984, 10.031, 14.847], [1.173, 3.998, 14.1], [3.291, 5.943, 11.62], [6.963, 6.134, 8.451], [6.933, 4.547, 8.741], [0.105, 9.097, 10.853], [4.485, 0.013, 5.473], [5.442, 4.452, 14.945], [4.47, 0.942, 7.987], [10.436, 9.278, 12.471], [0.477, 1.61, 8.13], [4.698, 9.013, 7.536], [1.615, 8.083, 7.322], [7.499, 9.629, 14.282], [10.204, 5.695, 9.601], [4.222, 6.594, 6.816], [0.064, 3.867, 11.659], [8.107, 3.68, 10.925], [10.227, 4.294, 7.473], [6.672, 10.283, 8.85], [3.134, 8.979, 10.964], [10.054, 1.988, 13.772], [5.058, 1.201, 6.47], [1.62, 1.976, 12.35], [3.952, 9.093, 6.072], [10.23, 10.493, 10.043], [4.401, 7.62, 5.536], [2.312, 8.982, 6.113], [0.42, 6.954, 7.25], [3.567, 5.705, 13.192], [8.428, 6.353, 7.748], [4.274, 3.389, 9.961], [5.656, 6.439, 7.559], [1.606, 8.608, 10.493], [4.059, 3.789, 8.411], [3.028, 1.411, 11.897], [3.364, 2.15, 10.486], [7.212, 3.268, 9.656], [4.502, 2.638, 6.019], [7.608, 0.792, 7.951], [0.862, 3.185, 7.948], [8.03, 2.126, 8.822], [8.02, 7.549, 10.924], [6.837, 0.133, 17.716], [0.712, 4.762, 10.48], [9.959, 5.845, 7.989], [2.048, 3.235, 6.847], [9.4, 8.145, 10.33], [10.395, 0.1, 8.384], [6.97, 7.096, 9.764], [1.39, 3.783, 9.374], [3.802, 5.15, 6.215], [4.255, 9.588, 9.959], [2.879, 10.287, 11.893], [8.996, 0.065, 7.522], [1.864, 5.604, 16.183], [5.38, 1.01, 13.691], [0.916, 9.347, 8.123], [0.585, 3.038, 12.998], [5.768, 2.751, 10.136], [5.94, 7.456, 13.797], [6.688, 1.162, 6.635], [1.75, 5.767, 11.193], [2.917, 7.122, 7.731], [8.427, 6.237, 11.758], [3.117, 7.91, 20.852], [9.397, 2.261, 19.227], [8.615, 10.262, 19.948], [6.449, 0.405, 24.485], [7.164, 3.485, 14.549], [2.176, 1.307, 15.27], [8.378, 6.182, 22.845], [9.914, 1.42, 16.824], [7.1, 3.71, 18.221], [9.643, 4.141, 22.104], [4.759, 3.659, 17.196], [10.226, 0.27, 18.631], [2.64, 7.389, 15.996], [3.289, 5.499, 19.57], [2.51, 1.93, 18.878], [4.808, 6.922, 19.901], [-0.136, 2.553, 21.09], [4.976, 5.982, 23.355], [0.487, 9.091, 19.76], [5.273, 2.416, 21.512], [4.052, 1.145, 17.74], [3.289, 9.573, 23.313], [6.671, 10.308, 19.773], [10.062, 6.091, 21.487], [7.315, 7.76, 22.139], [3.292, 0.106, 20.354], [3.911, 9.126, 16.035], [1.716, 0.11, 17.954], [6.361, 4.983, 24.329], [2.058, 3.312, 17.564], [0.081, 7.683, 22.609], [5.209, 10.024, 23.295], [2.452, 9.085, 19.211], [6.219, 8.528, 20.541], [7.122, 2.848, 22.395], [8.82, 7.65, 20.735], [7.067, 8.203, 16.677], [7.826, 4.8, 15.984], [1.7, 2.645, 22.23], [1.994, 7.551, 17.846], [2.453, 0.717, 22.057], [5.774, 8.052, 23.465], [4.48, 8.569, 18.629], [6.036, 5.131, 17.006], [3.72, 2.754, 20.262], [6.094, 0.437, 21.678], [4.334, 4.269, 22.332], [9.456, 9.261, 17.472], [3.222, 6.713, 23.857], [2.635, 4.285, 21.246], [5.796, 6.269, 21.539], [8.043, 9.838, 16.259], [8.257, 9.439, 22.756], [9.601, 0.973, 22.2], [-0.014, 6.043, 19.494], [8.613, 2.569, 24.434], [6.186, 6.372, 18.559], [1.549, 5.808, 21.822], [4.169, 1.459, 22.881], [5.89, 2.069, 17.615], [5.067, 1.116, 15.283], [7.891, 1.098, 23.316], [1.579, 8.345, 14.546], [9.9, 9.41, 21.545], [8.015, 4.224, 23.53], [1.209, 3.706, 19.866], [1.0, 1.114, 20.181], [7.485, 2.192, 16.112], [2.172, 7.84, 22.613], [1.167, 9.772, 22.361], [1.434, 5.195, 18.28], [8.889, 3.196, 17.496], [2.98, 3.672, 15.49], [0.392, 1.113, 15.272], [9.606, 7.44, 14.363], [10.12, 4.691, 17.31], [7.346, 8.7, 11.867], [6.8, 1.76, 13.392], [4.192, 1.831, 12.938], [5.274, 8.224, 16.991], [5.31, 5.786, 13.683], [4.575, 6.608, 16.305], [10.148, 5.418, 15.07], [8.871, 7.305, 18.516], [3.493, 0.395, 16.131], [8.7, 0.466, 12.845], [5.367, 10.002, 13.044], [6.43, 4.714, 12.634], [8.722, 4.244, 13.48], [6.035, 1.754, 19.63]]}, "run_times": ["melt and quench of 2 cells with the learned potential PET-MAD, 64 runs (162 atoms): 1,924 to 5,153 s each on 4 vCPUs (AMD EPYC, Intel Xeon).", "r²SCAN relaxation, 127 runs (162 atoms): 104 to 951 s each on 16 vCPUs (AMD EPYC, Intel Xeon).", "HSE06 single point, 4 runs (162 atoms): 453 to 1,264 s each on 16 vCPUs (AMD EPYC, Intel Xeon)."]}